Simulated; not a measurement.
{"formula": "C7H4O2ClF", "space_group": "P-1", "property": "electric field gradients and quadrupole couplings", "method": {"name": "r²SCAN+rVV10", "program": "dft", "known_error": "In our tests on 74 crystals, 83 quadrupole couplings of various elements lay typically 10% from the measured ones, and within 25% four times in five, though small ones can be far off."}, "notes": ["The gradients are for atoms at rest. Vzz is the tensor's principal value of largest size. A coupling is the size of eQVzz/h, for the isotope's tabulated quadrupole moment Q (Stone, IAEA, INDC(NDS)-0833, 2021). A site's number counts its element's sites in the structure's order.", "Our tests had no ²H. Where water or a CH₃, NH₃ or NH₄ group turns, a measured coupling is an average, and can be far smaller.", "The remaining notes are on the crystal's structure and ground state.", "In a crystal of molecules, the gap in r²SCAN+rVV10 was typically 35 to 45% narrower than by G₀W₀ in our tests."], "caution": "Some of these results are doubtful; see the notes after them.", "values": {"sites": {"C1": {"Vzz_1e21_V_per_m2": 2.32, "asymmetry": 0.27}, "C2": {"Vzz_1e21_V_per_m2": -3.31, "asymmetry": 0.35}, "C3": {"Vzz_1e21_V_per_m2": -1.07, "asymmetry": 0.98}, "C4": {"Vzz_1e21_V_per_m2": -4.67, "asymmetry": 0.61}, "C5": {"Vzz_1e21_V_per_m2": 3.5, "asymmetry": 0.22}, "C6": {"Vzz_1e21_V_per_m2": 1.92, "asymmetry": 0.27}, "C7": {"Vzz_1e21_V_per_m2": 3.5, "asymmetry": 0.82}, "H1": {"Vzz_1e21_V_per_m2": 2.79, "asymmetry": 0.07, "isotope": "2H", "quadrupole_coupling_size_MHz": 0.193, "highest_NQR_line_MHz": 0.148}, "H2": {"Vzz_1e21_V_per_m2": 2.87, "asymmetry": 0.07, "isotope": "2H", "quadrupole_coupling_size_MHz": 0.199, "highest_NQR_line_MHz": 0.152}, "H3": {"Vzz_1e21_V_per_m2": 2.85, "asymmetry": 0.05, "isotope": "2H", "quadrupole_coupling_size_MHz": 0.197, "highest_NQR_line_MHz": 0.15}, "H4": {"Vzz_1e21_V_per_m2": 2.21, "asymmetry": 0.18, "isotope": "2H", "quadrupole_coupling_size_MHz": 0.153, "highest_NQR_line_MHz": 0.122}, "O1": {"Vzz_1e21_V_per_m2": -13.3, "asymmetry": 0.39, "isotope": "17O", "quadrupole_coupling_size_MHz": 8.25, "highest_NQR_line_MHz": 2.41}, "O2": {"Vzz_1e21_V_per_m2": 12.7, "asymmetry": 0.17, "isotope": "17O", "quadrupole_coupling_size_MHz": 7.84, "highest_NQR_line_MHz": 2.34}, "Cl": {"Vzz_1e21_V_per_m2": 36.7, "asymmetry": 0.23, "Vzz_axis": "towards a neighbouring C", "isotope": "35Cl", "quadrupole_coupling_size_MHz": 72.5, "highest_NQR_line_MHz": 36.6}, "F": {"Vzz_1e21_V_per_m2": 27.2, "asymmetry": 0.22}}}, "structure": {"cell": {"a": 3.646, "b": 7.672, "c": 11.869, "alpha": 77.06, "beta": 86.29, "gamma": 77.33}, "sites": [["C", "2i", 0.0058, 0.0685, 0.2301], ["C", "2i", 0.0338, 0.3009, 0.7023], ["C", "2i", 0.1245, 0.7629, 0.1891], ["C", "2i", 0.1402, 0.0027, 0.6633], ["C", "2i", 0.1389, 0.9489, 0.1581], ["C", "2i", 0.1625, 0.1842, 0.6276], ["C", "2i", 0.2793, 0.6454, 0.107], ["H", "2i", 0.0162, 0.2121, 0.2056], ["H", "2i", 0.2821, 0.2335, 0.5439], ["H", "2i", 0.2591, 0, 0.0748], ["H", "2i", 0.4347, 0.3618, 0.0338], ["O", "2i", 0.2453, 0.4859, 0.1188], ["O", "2i", 0.4605, 0.727, 0.018], ["Cl", "2i", 0.0866, 0.5233, 0.6534], ["F", "2i", 0.2707, 0.8909, 0.5907]], "relaxed_in": "r²SCAN+rVV10", "starting_structure": "a measured one from the Crystallography Open Database"}, "ground_state": {"method": "r²SCAN+rVV10", "program": "dft", "energy_above_hull_meV_per_atom": 231, "magnetic_order": "none"}, "notes_on_the_results": {"notes": ["By Löwdin's projections, Cl's p orbital along the axis of Vzz holds 1.25 electrons, and the two across it 1.93 each on average. These counts move charge from anions to cations, so they compare only between sites with like neighbours, and to about 0.03 electron. In our tests such counts followed large changes of a gradient, but not always those of about 10%.", "Where the asymmetry is near 1, Vzz's sign and axis say little."]}, "run_times": {"this_property": ["r²SCAN+rVV10 single point with electric field gradients (30 atoms, 150 k-points): 15 s on 16 vCPUs (AMD EPYC).", "r²SCAN+rVV10 single point (30 atoms, 150 k-points): 23 s on 16 vCPUs (AMD EPYC).", "Together these used 10 vCPU-minutes."]}}